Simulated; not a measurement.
{"formula": "BaSr3O4", "space_group": "Cmmm", "property": "point defect", "of": {"defect": "N on O's site", "site": ["O", "4i", 0, 0.255, 0]}, "method": {"name": "HSE06 supercell at one k-point, with the atoms held where r²SCAN left them after a search in PBEsol, and corrected for its size", "program": "VASP 6.6.1, with our DFT code for the band gap and the permittivities, and pydefect 0.10.1 for the correction"}, "notes": ["Charges from +1 to −1 were calculated, in a supercell of 48 atoms whose images lie 9.8 Å apart. There, at one mean-value k-point, away from Γ, VASP relaxed eleven defect structures with PBEsol, and then, with r²SCAN, the best at each charge that the defect held. A relaxation stops, often at its first step in the second functional, once it is predicted to gain under 4 meV more in the first or 8 meV in the second, and that gain is counted. One that runs out of steps may have up to 50 meV left. The size correction (after Kumagai and Oba) uses a static permittivity of 23 to 25 by axis. Of two sites it is on the one that is lowest at a charge of −1, by 0.20 eV in PBEsol. Its other charges were started only there, and on another site its levels may differ.", "Each charge's spin was chosen at a k-point that splits degenerate levels, and in PBEsol unless another came close there, so a higher one may be the true one. Only the nearest neighbours are listed, so longer bonds may be left out.", "The remaining notes are on the crystal's structure and ground state.", "The gap in r²SCAN is typically 20 to 30% too narrow, by our tests."], "caution": "Some of these results are doubtful; see the notes after them.", "values": {"host_band_gap_eV": 4.17, "stable_charges": [1, 0, -1], "transition_levels": [{"charges": "+1/0", "above_valence_band_eV": 0.86, "below_conduction_band_eV": 3.31}, {"charges": "0/-1", "above_valence_band_eV": 2.36, "below_conduction_band_eV": 1.81}]}, "structure": {"cell": {"a": 7.45, "b": 10.521, "c": 3.715}, "sites": [["Ba", "2a", 0, 0, 0], ["Sr", "2b", 0.5, 0, 0], ["Sr", "4f", 0.25, 0.25, 0.5], ["O", "4h", 0.261, 0, 0.5], ["O", "4i", 0, 0.255, 0]], "relaxed_in": "r²SCAN", "starting_structure": "a calculated one from the Alexandria database"}, "ground_state": {"method": "r²SCAN", "program": "our DFT code", "energy_above_hull_meV_per_atom": 26, "magnetic_order": "none"}, "notes_on_the_results": {"notes": ["VASP then ran HSE06 on three of the defect's structures and on the perfect cell, with the atoms held. Those are the states that were stable in r²SCAN or might become so, and the hybrid hasn't tested any other charge. The valence-band top is the perfect cell's highest level, moved by r²SCAN's step from its k-point to the true top, and the gap of 4.2 eV is HSE06's by our DFT code.", "As the Fermi level rises through the gap, the defect's charge goes from +1 to 0, then −1. (+1/0) lies 0.86 eV above the valence-band top and 3.31 eV below the conduction-band bottom. (0/−1) lies 2.36 eV above the valence-band top and 1.81 eV below the conduction-band bottom.", "Counting from the valence-band top, the study from r²SCAN's energies, in the same gap, has (+1/0) at 0.89 eV; (0/−1) at 2.37 eV.", "At a charge of −1, it has 5 Sr at 2.60 Å and 1 Ba at 2.65 Å, where O had 5 Sr at 2.58 to 2.63 Å and 1 Ba at 2.68 Å. At a charge of 0, with one unpaired electron and 84% of the atoms' spin on one N, it has 1 Ba at 2.62 Å and 5 Sr at 2.64 to 2.70 Å, where O had 5 Sr at 2.58 to 2.63 Å and 1 Ba at 2.68 Å. At a charge of +1, with two unpaired electrons and 86% of the atoms' spin on one N, it has 5 Sr at 2.70 to 2.77 Å and 1 Ba at 2.77 Å, where O had 5 Sr at 2.58 to 2.63 Å and 1 Ba at 2.68 Å.", "HSE06 often makes so wide a gap too narrow, by a few tenths of an eV or, in the widest, by over 2 eV, so levels may lie further from one edge or both than is given, and one just inside the true gap may be missed.", "The remaining notes are on the crystal's structure and ground state.", "Learned potentials relaxed some other structures of this formula and put them higher, and DFT didn't calculate them, so one may still be lower."], "on_the_method": {"known_error": "Only two deep acceptors' levels were checked, which were 0.06 and 0.13 eV deeper than measured."}}, "run_times": {"this_property": ["Our DFT code, r²SCAN single point (8 atoms, 54 k-points): 6 s on 4 vCPUs (AMD EPYC).", "Our DFT code, HSE06 single point with band energies (8 atoms, 45 k-points, bands at 3 k-points): 23 s on 16 vCPUs (AMD EPYC).", "Our DFT code, r²SCAN single point with band energies (8 atoms, 128 k-points, bands at 4 k-points): 5 s on 4 vCPUs (AMD EPYC).", "Our DFT code, r²SCAN DFPT Γ-point phonons, permittivity and Born charges with their ground state (8 atoms, 54 k-points, further k-points of its own for the field's response): 15 s on 16 vCPUs (AMD EPYC).", "pydefect, finite-size charge corrections, 13 runs: 2 s each on 4 vCPUs, summing to 26 s.", "Its runs, timed or not, include those on the perfect crystal, and the semilocal search for the defect's structures."]}}